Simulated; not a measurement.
{"title": "A matched pair for the selective deposition of HfO₂: Hf(NEtMe)₄, with no inhibitor, on Cu(111) and on fluorinated SiO₂", "precursor": "Hf(NEtMe)₄ [tetrakis(ethylmethylamido)hafnium]", "series": ["Selective deposition: each precursor, with no inhibitor, on two surfaces. The first is bare Cu(111), and the second is amorphous SiO₂ with 4.1 F per nm²", "Selective deposition: Hf(NEtMe)₄ [tetrakis(ethylmethylamido)hafnium], with no inhibitor, on two surfaces. The first is bare Cu(111), and the second is each member in turn"], "method": "Plane-wave PAW DFT, on periodic slabs. Learned potentials quenched any glass and proposed the poses and paths, and r²SCAN+rVV10 refined the lowest, so it gives the structures, bond lengths and charges. The other functionals' energies are single points on those structures, with hybrids only where the slab has a gap. A lower pose or path may exist, and only a few sorts of first reaction were searched.", "known_errors": "Such calculations failed our test of whether they predict a measured selectivity. A kinetic rule, which we fixed beforehand, turned their energies into a call of growth on one surface, on the other, or with no selectivity. It was right for 22 of 50 published cases (44%), where always saying “no selectivity” is right for 25. Of the 25 selective cases it got 6 and had 3 backwards, and it called 9 of the other 25 selective. Where all the functionals agreed it was right for 19 of 38. On 24 further cases it got 11, as does that same guess. This tests the slabs, the energies and that rule together, and says nothing of any one energy's accuracy. The simpler comparisons of rates that are given here weren't tested themselves, and neither they nor the methods' agreement should be read as a forecast of whether or where a film grows. Each surface is one small, ideal patch, which is taken to stay as it is. A rate is that of the most reactive site that was found, however scarce, so a face with few such sites can seem as reactive as one with many. Steps, grain boundaries, dirt, later reactions, the precursor's decomposition in the gas and the growth of nuclei are left out, so a ratio of first steps' rates isn't a film's selectivity. This method's transition states missed our check against measurements: r²SCAN+rVV10 put 18 of 19, mostly of small molecules on silicon and metals, lower against the gas than experiments do, and was off by 0.38 eV on average (76% of their mean size, or 3.7 decades in a rate at 250 °C), and rev-vdW-DF2 by 0.30 eV (59%). A second check judged r²SCAN+rVV10's mean errors by pass marks that we fixed beforehand. Its measurements are mostly of small molecules, and its desorptions mostly of weakly bound ones, near 200 K. The 55 free-energy barriers to desorption from metals were 22% off, mostly too high, which passes, but is no better than guessing one value for all (rev-vdW-DF2 was 30% off, mostly too low, and misses). Without Au and Ag r²SCAN+rVV10's error is 32%, which would miss. The 31 on bare oxides and graphite were 18% off, which passes (rev-vdW-DF2 was 29% off, and misses). The 20 prefactors of desorption were 1.5 decades off, mostly too high, which only just passes, but is no better than guessing one value for all. The 16 free-energy barriers to a first reaction on metals were 26% off, mostly too low, which misses (rev-vdW-DF2 was 26% off, mostly too low, and misses). The 14 free-energy barriers to a layer's decomposition on metals were 51% off, mostly too high, which misses, and is no better than guessing one value for all (rev-vdW-DF2 was 50% off, and misses). The worst was four times too high, in a perfect layer that left its fragments no free site, and 3 more layers gave no value. The 10 chances that a precursor reacts at a collision were 4.2 decades off, too high in 8, which misses, and is no better than guessing one value for all (rev-vdW-DF2 was 4.0 decades off, too high in 8, and misses). About half of those references are our estimates from the dose that saturates a face, whereas the calculation is for its best site. The 12 chances that H₂ or CH₄ reacts at a collision with a metal were 1.6 decades off, too high in 12, which passes (rev-vdW-DF2 was 1.0 decades off, too high in 10, and passes). The 43 full layers' densities were 27% off, which misses. On metals the outcome was right for 42 of 43 molecules that react on heating, and 18 of 27 that leave whole, which misses. Another 5 of its slowest cases hadn't ended. No rate was checked for a precursor of Mo, Ru or Hf, on a native oxide, or for any precursor on a layer. The fluorinated SiO₂ slab isn't in its lowest form. The values here count from the slab as it was prepared, unless they say otherwise.", "definitions": "Energies are electronic ones, in eV, with no zero-point term. A binding energy, a top and a reaction energy count from the surface and the molecule apart, and are negative where they lie lower. A reaction's top is its highest saddle, or what stands in for one, and its products may lie higher still. Its barrier is that top above the whole molecule's bound state, as it's given. No barrier was searched between that state and the gas or a path's start, so the desorption barrier is taken as the binding's size. A reaction's values are those of the site where its path was followed, and its product may lie lower at another. A table of the fastest reaction's rates takes each method's own fastest at each temperature. A star marks what is bound to the surface, and ·H a molecule or ligand that has taken up a hydrogen.", "rates": {"about": "Rates are by transition-state theory, from each named method's energies on r²SCAN+rVV10's structures, with a value for each temperature. The spread is the range of the methods' logarithms. rev-vdW-DF2 and optB88-vdW are close kin, so their agreement shows little. Gases are ideal, with their translation, rigid rotation, symmetry number and spin. Calculated vibrations are r²SCAN+rVV10's harmonic ones, of the whole molecule and of the surface's light atoms that it engages. A small imaginary one counts as real, and any under 50 cm⁻¹ is raised to that. Estimated vibrations come from a rule of ours, which turns a gas's rigid motions into soft vibrations and is fitted to calculated ones, so their prefactors are only typical ones. On 919 calculated states, most of them outside that fit, it misses the free energy's thermal part by 12% on average (about 13-fold in a rate at 280 °C), and by far more with bulky ligands, so it's shifted to match a like calculated state where there is one. Every site is taken to cover 0.2 nm², to match the calculated one, to ignore its neighbours and to trap each molecule that strikes it while it's empty. Desorption follows from that by detailed balance. “At once” marks a constant over kT/h, about 10¹³ s⁻¹, where this theory fails and no spread is given. A reaction's rate is how fast an unreacted site is converted for good, if that were its only reaction. A product can fall back until its by-product leaves, or until a further step uses it up, which is assumed to take a second. Only the time that a site spends unreacted is counted, so a rate can exceed that step's. An H atom that splits off an arriving molecule on a metal is assumed not to return. The rate includes the wait for a molecule, so it can't exceed the collisions, and methods that all reach that limit may still differ on the barrier. Tunnelling, other conformers and a weakly bound molecule's free gliding are left out, so the spread isn't the whole error. These are single steps on an ideal face, and not rates of growth.", "celsius": [150, 250, 350]}, "surfaces": {"Cu(111)": {"is": "bare Cu(111)", "work_function_eV": {"r²SCAN+rVV10": 4.94}}, "fluorinated SiO₂": {"is": "amorphous SiO₂ with 4.1 F per nm²", "note": "This is one patch of 1.5 nm² of one glass, whose sites differ from each other and from other patches'. It has strained small rings, and hollows about 5 Å deep. Its highest filled level lies at its back.", "slab's_band_edges_from_the_vacuum_eV": {"r²SCAN+rVV10": {"highest_filled": -8.84, "lowest_empty": -2.35}, "HSE06-D3(BJ)": {"highest_filled": -9.82, "lowest_empty": -2.16}}}}, "precursor_on_the_clean_surfaces": {"Cu(111)": {"cell": "1.48 nm², 108 atoms before the gas, 3×3 k-points and 510 eV", "whole_molecule": {"held_by": "3 bonds between its Hf and the face's Cu and 2 bonds between its N and the face's Cu", "shortest_distances_Å": {"its Hf to the face's Cu": 3.02, "its N to the face's Cu": 2.22}, "its_most_stretched_bond": "Hf–N, by 4%", "bader_charge_of_the_bound_molecule_e": 0.11, "binding_energy_eV": {"r²SCAN+rVV10": -1.93, "rev-vdW-DF2": -1.32, "optB88-vdW": -1.54, "spread": "0.61 eV (32%)"}, "vibrations": "calculated", "desorption": {"log10_prefactor_per_second_at_250_C": 21.7, "log10_rate_constant_per_second": {"r²SCAN+rVV10": [-0.3, 3.9, 6.7], "rev-vdW-DF2": [6.9, 9.7, 11.6], "optB88-vdW": [4.3, 7.7, 9.9], "spread": [7.2, 5.8, 4.9]}}}, "fastest_reaction_by_r²SCAN+rVV10_at_250_C": {"equation": "Hf(NEtMe)₄ → C₁₂H₃₁HfN₄* + H*, by C–H scission", "doubts": ["Some of these results are doubtful; see the notes after them."], "sort": "scission of one of its C–H bonds", "lengths_at_its_top_Å": {"C–H, parting": 1.64}, "bader_charge_of_the_gas's_atoms_at_its_end_e": 0.3, "top_eV": {"r²SCAN+rVV10": -1.33, "rev-vdW-DF2": -0.76, "optB88-vdW": -0.93, "spread": "0.57 eV (43%)"}, "reaction_energy_eV": {"r²SCAN+rVV10": -1.64, "rev-vdW-DF2": -1.05, "optB88-vdW": -1.23, "spread": "0.59 eV (36%)"}, "vibrations": "calculated and estimated", "log10_prefactor_per_second_at_250_C": 13.6, "notes_on_the_results": {"doubts": ["By r²SCAN+rVV10 at 250 °C its H could return within a second, so its rate holds only if that H is carried off."]}}, "log10_rate_of_the_fastest_reaction_per_site_per_second": {"r²SCAN+rVV10": [4.0], "rev-vdW-DF2": [3.6, 2.6], "optB88-vdW": [4.0, 3.7]}, "other_reactions": [{"equation": "Hf(NEtMe)₄ → Hf(NEtMe)₃* + NEtMe*", "doubts": ["Some of these results are doubtful; see the notes after them."], "r²SCAN+rVV10": {"top_eV": -1.52, "reaction_energy_eV": -2.09}, "notes_on_the_results": {"doubts": ["At 250 °C its product mostly falls back.", "Its reaction energy is that of a lower form of the product, to which no way was calculated."]}}]}}, "comparison": {"about": "These are calculated steps on ideal slabs, and no forecast of whether or where a film grows, even where the methods agree. A rule that we built on such steps called 22 of 50 published cases of selective deposition rightly (44%), where always saying “no selectivity” gets 25. What follows comes from the same states as the rates above. The precursor's uptake is how often an empty site gains it for at least a second. Where the bound molecule stays that long, every collision is assumed to count, less any that a calculated saddle before that state turns back. Otherwise it's the collisions times the chance of its likeliest reaction that leaves its central atom there. It has a range where a product can fall back or carry that atom off, or where the whole molecule, if it ignored its neighbours, would fill most sites but leaves within a second, as the further step that uses that state up takes a second or no time. Where r²SCAN+rVV10 has a by-product leave within that second, its calculated exit is the further step, and gives no range.", "log10_of_the_precursor's_uptake_on_Cu(111)_over_that_on_fluorinated SiO₂": {"r²SCAN+rVV10": ["0.0 to 3.4", "0.1 to 7.0", "0.8 to 9.5"], "rev-vdW-DF2": ["0.0 to 5.0", "0.7 to 7.9", "0.9 to 9.1"], "optB88-vdW": [0.2, "0.0 to 4.0", "-0.3 to 6.6"], "spread": [4.8, 3.9, 2.9]}, "at_250_C": "By r²SCAN+rVV10, on Cu(111) the precursor is taken up by reacting (Hf(NEtMe)₄ → C₁₂H₃₁HfN₄* + H*, by C–H scission), at about 10^4 s⁻¹. On Cu(111) that holds only if the H that it loses doesn't return. On fluorinated SiO₂ the precursor is taken up by reacting (Hf(NEtMe)₄ → Hf(NEtMe)₃* + NEtMe*, opening one of the face's Si–O bonds), at about 10^-3 s⁻¹, or at about 10^4 s⁻¹ if the product of another path (F* + Hf(NEtMe)₄ → NEtMe* + HfF(NEtMe)₃), which can fall back or desorb, is used up at once. On fluorinated SiO₂ part of that reaction's way has no calculated top, so the rate may be too high. On fluorinated SiO₂ that reaction may have an easier way than the one that is given, so the rate may be too low. On fluorinated SiO₂ the precursor also reacts and leaves again (F* + Hf(NEtMe)₄ → NEtMe* + HfF(NEtMe)₃), at about 10^4 s⁻¹, which doesn't deposit its central atom but changes the face. Its calculated uptake is left undecided between the two by all 3 methods. It's over 1 s⁻¹ on both by optB88-vdW."}, "run_times": {"about": "Measured hours of all the calculations that this pair draws on, most of which other records share. A card is a GPU.", "programs": ["dft", "dft", "PET-MAD-S 1.6.0", "dft-python", "simple-dftd3 1.7"], "r²SCAN+rVV10": {"core_hours": 1253.92}, "rev-vdW-DF2": {"core_hours": 57.54}, "optB88-vdW": {"core_hours": 52.1}, "HSE06-D3(BJ)": {"core_hours": 18.12}, "ωB97M-V": {"core_hours": 60.04, "card_hours": 0.01}, "searches, and other runs": {"core_hours": 278.36, "card_hours": 0.1}}}